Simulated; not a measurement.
{"material": "amorphous In₇₁Zn₁₈Ga₁₁ oxide", "family": "amorphous oxide semiconductors", "design": {"base": "In", "second": "Ga", "second_percent": 11, "third": "Zn", "third_percent": 18, "fourth": null, "fourth_percent": 0}, "nominal_atomic_percent": {"Ga": 4.56, "In": 29.46, "O": 58.51, "Zn": 7.47}, "method": "One cell of this glass, which learned potentials quenched from the melt and DFT then relaxed. One cell's values scatter about the glass's. Springs kept the hot anions from pairing. So fast a quench leaves more disorder than a real glass has, and the composition may really crystallise or unmix. VASP then calculated the cells in r²SCAN+rVV10 at one k-point, without spin. A cell counts as relaxed if no force is over 0.15 eV/Å. A learned potential proposes how the ions follow a strain or a field, and directions in which it slides are pinned. That can leave one cell's modulus a fifth too high. The moduli are Voigt's averages, an upper bound. Neighbours are counted within 1.32 times the cation's usual distance to its three nearest anions, and their means are over the cations. The mean bond length averages each kind of bond's median. The formation energy is from the elements' crystals and molecules, whose runs had their own cutoff and k-meshes, with no correction. The electrons' responses are plain r²SCAN's. ε∞ is from our DFT code, by perturbation theory on a 3×3×3 mesh, with the cells as VASP had relaxed them. The ions' part of κ is VASP's, with Born charges from a finite field at one k-point. The spectrum is VASP's, of independent electrons on a 3×3×3 mesh, with the empty bands raised by HSE06's shift. Tauc's line is fitted where α is 30,000 to 200,000 per cm, and no gap is given where it ends well below the cells' lowest transitions. The index is at 633 nm, from our DFT code's ε∞, with that spectrum's dispersion.", "check_against_measurements": {"summary": "Against measurements on dense films and bulk glasses of oxides and oxynitrides, this method's mean error, and its root-mean-square error in a change, were: density 1% low and 5% (45 cases); Young's modulus 18% low and 21% (29 cases); index 1% high and 3% (34 cases); dielectric constant κ 3% low and 37% (76 cases); Tauc gap 13% low and 23% (31 cases, and 1 with no value). Over amorphous materials of all sorts, they were 1% high and 2% for 50 bond lengths, and 1% high and 13% for 53 coordination numbers. No formation energy or thermal conductivity was compared. Those cases had ε∞ from VASP's finite field at one k-point, so the index and κ with our DFT code's ε∞ haven't been compared with measurements.", "properties": {"density": {"bar": "met", "least_change_taken_as_resolved": "12%"}, "Young's modulus": {"bar": "missed, with an error in a change of 21% (23% among films), against a bar of 11% and 64% for predicting no change", "least_change_taken_as_resolved": "26%"}, "refractive index": {"bar": "missed, with an error in a change of 4.1% among films, against a bar of 3.5% and 19% for predicting no change", "least_change_taken_as_resolved": "7%"}, "dielectric constant κ": {"bar": "missed, with an error in a change of 37% (45% among films), against a bar of 15% and 90% for predicting no change", "least_change_taken_as_resolved": "57%"}, "mean bond length": {"bar": "missed, with an error in a change of 2.7% among films, against a bar of 2% and 22% for predicting no change", "least_change_taken_as_resolved": "4%"}, "mean coordination number": {"bar": "missed, with an error in a change of 13% (15% among films), against a bar of 10% and 69% for predicting no change", "least_change_taken_as_resolved": "17%"}}}, "atoms_in_the_cell": {"Ga": 5, "In": 29, "O": 58, "Zn": 7}, "density_g_per_cm3": 6.566, "youngs_modulus_gpa": 118.674, "mean_coordination": 5.22, "mean_bond_length_angstrom": 2.112, "formation_energy_ev_per_atom": -1.78, "static_dielectric_constant": 15.449, "refractive_index": 2.2, "bulk_modulus_gpa": 119.723, "shear_modulus_gpa": 44.454, "electronic_dielectric_constant": 4.479, "hse06_gap_between_levels_at_gamma_ev": 1.945, "failures": [], "structure_from_the_learned_potential": {"cubic_cell_side_angstrom": 10.881, "positions_angstrom": {"Ga": [[10.188, 9.809, 8.373], [9.735, 2.53, 3.116], [5.801, 2.72, 8.049], [6.013, 10.031, 3.893], [1.834, 0.713, 7.12]], "In": [[0.203, 0.452, 0.319], [5.948, 7.28, 1.272], [7.865, 4.964, 9.164], [9.33, 7.715, 0.169], [10.609, 3.098, 7.516], [8.892, 10.85, 5.182], [5.25, 10.816, 6.854], [5.799, 5.532, 5.707], [3.503, 8.654, 3.882], [5.212, 4.255, 0.274], [10.708, 4.007, 0.002], [0.06, 6.343, 8.501], [2.48, 6.21, 5.763], [0.597, 8.67, 2.497], [0.173, 8.495, 5.738], [4.774, 2.337, 3.987], [2.521, 6.199, 0.105], [7.607, 2.684, 5.675], [7.506, 4.596, 2.355], [3.047, 1.356, 9.785], [2.866, 4.294, 8.237], [1.407, 0.661, 3.676], [5.719, 1.374, 1.092], [3.437, 9.427, 0.791], [4.723, 7.05, 8.758], [8.379, 7.606, 3.745], [8.116, 1.548, 9.535], [0.144, 5.437, 3.12], [7.34, 8.326, 7.135]], "O": [[6.559, 1.005, 8.261], [9.965, 7.103, 2.159], [1.499, 4.271, 6.662], [7.663, 0.864, 0.574], [9.232, 9.267, 6.85], [1.275, 4.973, 9.507], [5.673, 9.095, 8.118], [7.484, 8.694, 0.337], [4.243, 6.889, 4.696], [4.037, 5.234, 9.759], [6.963, 10.065, 5.656], [6.852, 6.702, 8.475], [2.309, 10.083, 2.586], [4.745, 10.869, 10.734], [1.986, 10.458, 10.38], [9.205, 1.712, 6.666], [4.425, 10.087, 5.026], [10.641, 9.998, 4.326], [2.03, 5.174, 4.018], [9.768, 0.239, 9.522], [10.161, 9.603, 1.121], [1.111, 7.176, 6.954], [7.826, 9.567, 3.296], [0.876, 9.979, 7.378], [6.764, 4.062, 7.159], [2.091, 7.85, 1.261], [1.608, 7.944, 4.277], [5.585, 0.717, 3.035], [5.638, 1.865, 5.899], [10.328, 8.223, 9.269], [1.488, 1.456, 5.533], [10.805, 1.252, 2.348], [4.666, 4.266, 4.554], [5.95, 3.26, 2.091], [9.42, 3.181, 9.392], [3.345, 10.837, 7.89], [2.722, 2.361, 3.325], [10.02, 6.774, 4.75], [9.563, 5.038, 7.46], [7.745, 4.435, 4.545], [1.281, 4.815, 1.372], [9.603, 5.812, 10.202], [8.379, 1.616, 3.967], [1.168, 2.286, 0.134], [4.233, 5.804, 1.484], [4.82, 8.107, 10.641], [1.322, 1.972, 8.335], [2.663, 7.523, 9.188], [6.955, 5.502, 0.382], [4.019, 2.606, 8.348], [4.102, 5.754, 7.112], [9.405, 3.873, 1.834], [6.908, 6.502, 2.913], [6.591, 3.247, 9.743], [5.052, 8.922, 2.48], [10.633, 3.666, 4.267], [7.395, 6.936, 5.631], [3.918, 2.545, 0.476]], "Zn": [[8.265, 10.193, 1.502], [2.296, 3.046, 1.562], [2.285, 9.268, 8.7], [1.655, 3.382, 4.873], [3.847, 5.463, 3.28], [6.064, 9.559, 10.017], [8.937, 5.467, 5.72]]}}, "structure_relaxed_by_dft": {"cubic_cell_side_angstrom": 10.86, "positions_angstrom": {"Ga": [[10.166, 9.795, 8.349], [9.713, 2.522, 3.113], [5.795, 2.7, 8.023], [5.996, 10.009, 3.882], [1.83, 0.708, 7.114]], "In": [[0.2, 0.444, 0.321], [5.936, 7.277, 1.255], [7.874, 4.949, 9.13], [9.284, 7.689, 0.166], [10.598, 3.099, 7.488], [8.859, 10.821, 5.163], [5.231, 10.789, 6.841], [5.797, 5.524, 5.683], [3.484, 8.639, 3.876], [5.219, 4.252, 0.266], [10.697, 3.989, 0.003], [0.097, 6.342, 8.5], [2.48, 6.18, 5.753], [0.581, 8.645, 2.487], [0.172, 8.479, 5.72], [4.765, 2.333, 3.986], [2.522, 6.176, 0.112], [7.6, 2.691, 5.659], [7.499, 4.604, 2.348], [3.039, 1.353, 9.777], [2.872, 4.278, 8.219], [1.401, 0.656, 3.672], [5.719, 1.386, 1.089], [3.423, 9.414, 0.797], [4.71, 7.037, 8.732], [8.353, 7.59, 3.742], [8.106, 1.549, 9.517], [0.137, 5.42, 3.116], [7.328, 8.306, 7.133]], "O": [[6.549, 0.968, 8.259], [9.923, 7.075, 2.153], [1.501, 4.263, 6.645], [7.667, 0.887, 0.586], [9.207, 9.253, 6.819], [1.282, 4.937, 9.487], [5.636, 9.057, 8.089], [7.448, 8.693, 0.325], [4.241, 6.881, 4.686], [4.043, 5.223, 9.734], [6.929, 10.033, 5.648], [6.853, 6.688, 8.464], [2.299, 10.063, 2.569], [4.732, 0.001, 10.722], [1.975, 10.425, 10.358], [9.188, 1.709, 6.655], [4.38, 10.094, 5.013], [10.621, 9.987, 4.311], [2.025, 5.165, 3.999], [9.75, 0.246, 9.503], [10.13, 9.571, 1.107], [1.112, 7.16, 6.928], [7.821, 9.553, 3.299], [0.881, 9.945, 7.355], [6.769, 4.06, 7.153], [2.069, 7.83, 1.248], [1.595, 7.917, 4.258], [5.584, 0.724, 3.027], [5.628, 1.868, 5.905], [10.267, 8.202, 9.237], [1.479, 1.458, 5.527], [10.776, 1.238, 2.34], [4.635, 4.254, 4.567], [5.943, 3.265, 2.097], [9.409, 3.173, 9.368], [3.344, 10.806, 7.893], [2.722, 2.345, 3.319], [10.005, 6.764, 4.74], [9.557, 5.04, 7.458], [7.722, 4.443, 4.535], [1.285, 4.807, 1.373], [9.604, 5.794, 10.192], [8.342, 1.609, 3.956], [1.175, 2.272, 0.143], [4.236, 5.794, 1.475], [4.78, 8.093, 10.612], [1.318, 1.971, 8.332], [2.618, 7.47, 9.158], [6.962, 5.506, 0.369], [4.01, 2.587, 8.327], [4.111, 5.742, 7.099], [9.402, 3.881, 1.836], [6.872, 6.498, 2.91], [6.585, 3.23, 9.725], [5.04, 8.902, 2.478], [10.612, 3.651, 4.277], [7.379, 6.933, 5.619], [3.917, 2.551, 0.471]], "Zn": [[8.25, 10.183, 1.505], [2.309, 3.056, 1.564], [2.283, 9.233, 8.692], [1.677, 3.371, 4.855], [3.84, 5.452, 3.264], [6.029, 9.558, 9.979], [8.926, 5.467, 5.723]]}}, "run_times": ["r²SCAN response to a field in our DFT code, 4 runs (99 to 101 atoms): 27 to 36 s each on one H100."]}